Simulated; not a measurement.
{"property": "formation energy and charge levels of a defect in a 2D semiconductor or insulator", "host": "monolayer WSe₂ (2H)", "formula": "WSe2", "defect": "Te on a site of Se beside Te on a site of Se in the same plane of atoms", "symbol": "Te_Se–Te_Se", "series": ["Atoms on a site of Se, beside another of the same in the same plane of atoms, in monolayer WSe₂, with what is put in changing", "Monolayers with Te on the site of an anion beside Te on the site of an anion in the same plane of atoms, with the host changing"], "method": "Plane-wave PAW DFT in our DFT code, on a free-standing monolayer that repeats only in its plane, with no symmetry and no vibrations. r²SCAN+rVV10 made 63 rough relaxations in a cell of 48 sites at one k-point, from different sites, remade bonds, random moves and net spins, and from the lowest neutral shapes among 120 relaxations in a learned potential. The search had no starts from the learned potential PET-MAD. In 3,051 other cases its starts gave a neutral form over 0.1 eV (4% of a typical gap) below the other first starts' in 1.0%, and such a form of another defect in 2.4%. That test covered only neutral states. r²SCAN+rVV10 relaxed the lowest few at each charge in the main cell of 108 sites at Γ, and HSE06, which has no dispersion here, relaxed the lowest few of those, and each charge's shape at the next. r²SCAN+rVV10 also tried HSE06's lowest. rev-vdW-DF2 relaxed only r²SCAN+rVV10's lowest, or failing that HSE06's. Each of these three functionals has its own lattice, which is held. Forces were brought under 0.025 eV/Å. The charges from −2 to +2 were tried. The screened hybrid is a single point on HSE06's structure. It is r²SCAN with a share of exact exchange that follows the sheet's calculated screening, from 6% at short range to 100% at long range. Spin–orbit coupling is only in the values that name it, which are single points with any moment along the normal. Each listed charge's lowest state in the main cell was tested by our DFT code's search for lower electronic states. A charged cell is corrected to a lone defect by our own form of the dielectric-slab correction (after Komsa and others, Phys. Rev. X 4, 031044), with r²SCAN+rVV10's static polarisabilities and the far atoms' potentials.", "lab_check_and_known_error": "This kind missed its lab check for levels, sites and ionisation energies, and passed it for the type of doping. The levels were measured by tunnelling in Mo and W dichalcogenides on substrates, while these sheets are free, and are themselves uncertain by 0.1 to 0.35 eV. With spin–orbit shifts added, HSE06's one-electron levels missed 21 measured depths by 0.30 eV on average (14% of the gap, against a mark of 10%), mostly by being shallower, and ordered 87% of clearly different pairs rightly. Its charge transition levels missed 12 by 0.29 eV (15%), the screened hybrid's by 0.27 (14%), and both ordered only 55% rightly. HSE06 had the measured type of doping in 24 of 26 cases, and the site, shape or spin in 10 of 14, some of them measured on thicker crystals, and two hosts' ionisation energies missed by 3% on average. Before doubtful measurements were set aside those were 25 of 29, 10 of 15 and, for three hosts, 6%. No formation energy was checked against a measurement. In r²SCAN+rVV10, and mostly in Mo and W dichalcogenides, a cell about twice as large moved formation energies and levels by 0.02 eV on average (under 1% of the mean energy or gap), though a shallow carrier's can move by 0.2. In that functional VASP repeated 49 formation energies to 0.02 eV on average (0.7% of their mean size), and 99 levels to under 0.01 eV (0.3% of the gap). In 59 cases from across this kind, a search with three times the starts found an HSE06 state that was over 0.1 eV lower (4% of a typical gap) at 10 of 195 charges, by up to 0.85 eV, though at none in a Mo or W dichalcogenide.", "definitions": "A defect counts as named while its guests stay near their sites and no other atom leaves its own by most of a bond. Other defects of the same atoms, such as swaps, weren't searched in full. Charge transition levels are thermodynamic, between the lowest shapes and spins found at each charge, and include the weakly screened energy of charging a sheet in vacuum. Of the band gaps, only the screened hybrid's and G₀W₀'s have that energy too, so a level just beyond another method's edge (a negative depth) can be inside a free sheet's gap. The screened hybrid's depths can be a few tenths of an eV too large, as its gap is mostly wider than G₀W₀'s and lacks spin–orbit coupling. A substrate or a dielectric would narrow the gap, and make donors and acceptors shallower. A carrier spreads over the cell if its mean weight on the outer half of the atoms is over 60% of that on all. A charge that is only such a carrier isn't counted, and a method that doesn't hold a charge has no value for its levels. A defect that is positive at mid-gap acts as a donor, and one that is negative as an acceptor, while a neutral one may still be a deep trap. There two charges are given where a level lies within 0.1 eV, and a neutral defect's spread carrier counts as given up. The screening length is 2π times the in-plane polarisability. One-electron levels are Kohn–Sham eigenvalues above that method's valence band, aligned by the far atoms with no charge correction. They're among the ten bands on either side of the last filled one, less those that spread over the cell. Without spin or spin–orbit coupling each holds two electrons. HSE06's solid reservoirs have r²SCAN+rVV10's cells, which are scaled to its own minimum unless they hold layers, chains or molecules. In a limit that is rich in one of the host's elements, the monolayer sets the other's, and no further compound is considered. A method in which the monolayer is unstable against its elements has no such limits. Heights count from the bent sheet, and nearest atoms are in Å from the defect's middle, with z along the normal. Moments are Hirshfeld's. A small v is a vacancy.", "notes": ["At the charge +2, r²SCAN+rVV10 didn't hold a further hole at the defect.", "At the charge +1, r²SCAN+rVV10 didn't hold a further hole at the defect.", "At the charge -1, HSE06 didn't hold a further electron at the defect.", "At the charge -2, r²SCAN+rVV10 didn't hold a further electron at the defect."], "host_values": {"lattice_constants_Å": {"HSE06": [3.287], "r²SCAN+rVV10": [3.299], "rev-vdW-DF2": [3.304]}, "bonds_in_HSE06_Å": {"W–Se": [2.52]}, "band_gap_eV": {"HSE06": 2.08, "screened hybrid": 2.58, "r²SCAN+rVV10": 1.7, "rev-vdW-DF2": 1.6, "r²SCAN+rVV10 with spin–orbit coupling": 1.41, "G₀W₀ from r²SCAN, on HSE06's structure": 2.35}, "valence_band_from_the_vacuum_eV": {"HSE06": -5.47, "screened hybrid": -5.77, "r²SCAN+rVV10": -5.34, "rev-vdW-DF2": -5.31, "r²SCAN+rVV10 with spin–orbit coupling": -5.09}, "static_screening_length_in_r²SCAN+rVV10_Å": 44.1, "formation_energy_eV_per_formula_unit": {"HSE06": -1.94, "r²SCAN+rVV10": -1.62, "rev-vdW-DF2": -1.48}}, "formation_energy_when_neutral_eV": {"from solid Te (P3_121) and solid Se (P3_121)": {"HSE06": 1.71, "r²SCAN+rVV10": 1.78, "rev-vdW-DF2": 1.67}, "on the two limits": "They are lower bounds, since a guest's own compounds with the host's elements may form first, which can raise them by several eV.", "W-rich, with Te from solid Te (P3_121)": {"HSE06": -0.24, "r²SCAN+rVV10": 0.16, "rev-vdW-DF2": 0.18}, "Se-rich, with Te from solid Te (P3_121)": {"HSE06": 1.71, "r²SCAN+rVV10": 1.78, "rev-vdW-DF2": 1.67}}, "energy_to_part_it_into_its_two_neutral_defects_eV": {"HSE06": -0.01, "r²SCAN+rVV10": -0.01, "rev-vdW-DF2": -0.01}, "charge_with_the_Fermi_level_at_mid_gap": {"HSE06": "0", "screened hybrid": "0", "r²SCAN+rVV10": "0", "rev-vdW-DF2": "0"}, "charges_stable_within_the_gap": {"HSE06": [0], "screened hybrid": [0]}, "charge_transition_levels": [], "agreement_of_the_methods": "HSE06, r²SCAN+rVV10 and rev-vdW-DF2 agree on the sign of the formation energy from the elements, and span 0.11 eV, or 6% of the largest. HSE06, screened hybrid, r²SCAN+rVV10 and rev-vdW-DF2 agree on its charge at mid-gap.", "states": [{"charge": 0, "method": "HSE06", "net_spin_μB": 0, "structure": "One Te lies 0.26 Å outwards from a site of Se, with 3 W at 2.70 Å. One Te lies 0.26 Å outwards and 0.05 Å sideways from a site of Se, with 3 W at 2.70 Å. The two sites are 3.29 Å apart, in one plane of atoms. The Te and the other Te are 3.37 Å apart.", "Bader_charges_e": ["Te -0.27", "Te -0.27"], "one_electron_levels_in_the_gap_eV": {"HSE06": [], "r²SCAN+rVV10 with spin–orbit coupling": []}, "nearest_atoms": ["Te 0.84 -1.46 1.98", "Te -0.84 1.46 1.98", "W -0.85 -0.49 0.11", "W 2.50 -0.46 0.09", "W 0.85 2.39 0.08", "W 0.82 -3.36 0.07", "W -2.50 2.39 0.07", "Se 0.82 -1.42 -1.53", "Se -0.82 1.42 -1.53", "Se -2.49 4.32 1.70", "Se 2.49 -4.32 1.70", "Se 4.16 -1.44 1.71", "Se 0.84 4.32 1.71", "Se -4.16 1.43 1.70", "Se -0.84 -4.32 1.70", "Se 2.52 1.45 1.73", "Se -2.52 -1.46 1.73"]}], "run_times": ["r²SCAN+rVV10 single point in our DFT code (48 atoms): 18 s on 4 vCPUs (AMD EPYC).", "r²SCAN+rVV10 rough relaxations of the search, up to eight in turn, in our DFT code, 15 runs (48 atoms): 39 to 1,212 s each on 4 vCPUs (AMD EPYC 9755).", "relaxations with a learned potential, and not DFT (48 atoms): 4 s on one shared H100.", "r²SCAN+rVV10 single point in our DFT code, 3 runs (108 atoms): 36 to 85 s each on 16 vCPUs (AMD EPYC, AMD EPYC 9755).", "r²SCAN+rVV10 relaxation in our DFT code, 9 runs (108 atoms): 101 to 658 s each on 16 vCPUs (AMD EPYC 9755, Intel Xeon 6975P-C, Intel Xeon Platinum 8259CL).", "HSE06 single point in our DFT code (108 atoms): 14 s on one H200.", "HSE06 relaxation in our DFT code, 2 runs (108 atoms): 19 to 44 s each on one H100.", "HSE06 search for a lower electronic state in our DFT code (108 atoms): 54 s on one H100.", "r²SCAN+rVV10 search for a lower electronic state in our DFT code (108 atoms): 713 s on 16 vCPUs (AMD EPYC 9755).", "screened hybrid single point in our DFT code (108 atoms): 24 s on one H100.", "screened hybrid single point with a search for a lower electronic state in our DFT code (108 atoms): 44 s on one H100.", "rev-vdW-DF2 single point in our DFT code (108 atoms): 27 s on 16 vCPUs (AMD EPYC).", "rev-vdW-DF2 relaxation with a search for a lower electronic state in our DFT code (108 atoms): 83 s on 16 vCPUs (Intel Xeon 6975P-C).", "r²SCAN+rVV10 spin–orbit single point in our DFT code (108 atoms): 14 s on one H100.", "r²SCAN+rVV10 spin–orbit single point with a search for a lower electronic state in our DFT code (108 atoms): 20 s on one H100."]}